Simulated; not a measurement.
{"molecule": "Cu(acac)2", "what": "How bis(acetylacetonato)copper ionises, takes up an electron and breaks into ions, in the gas", "formula": "C10H14CuO4", "ligands": {"acac": "acetylacetonato"}, "about": "Each species is calculated as one molecule in vacuum, in its lowest form found. Molecules are chosen to fill series, and some have never been made.", "series": ["The ions of M(acac)2, in the gas", "The ions of Cu(acac)X, in the gas", "The ions of CuX2, in the gas", "The ions of CuH₂₋ₙ(acac)ₙ, in the gas", "The ions of Cu(NH2)₂₋ₙ(acac)ₙ, in the gas", "Ions by the loss of acac from M(acac)2, in the gas", "Ions by the loss of X from Cu(acac)X, in the gas", "Ions by the loss of acac from Cu(acac)X, in the gas", "Ions by the loss of X from CuX2, in the gas"], "method": {"program": "PySCF 2.15.1, with density fitting. Our own code converges most of its orbitals, by direct minimisation, moves the atoms, and does some of its sums in a faster order.", "structures": "Relaxed in ωB97X-D3(BJ) and def2-TZVP (def2-SVP on C and H past 12 atoms), with core potentials beyond Kr, and with diffuse s and p functions for an anion. Differences of its forces gave the harmonic vibrations. Hirshfeld's charges and spins rest on spherical, spin-restricted Hartree–Fock atoms in their ground configurations, with fractional fillings.", "search": "A neutral's shapes, conformers and spins were searched with the learned potential OrbMol-v2, and then with DFT. Each ion was relaxed in its likely spins, first in def2-SVP, from the neutral's structure, from forms that the potential proposed and, with up to 8 atoms, from stretched and bent ones. It's the lowest form that any start reached, even if its bonds changed. Other isomers weren't searched for, and may lie lower.", "energies": "Differences of single points on those structures, with all electrons and scalar relativity (X2C), in x2c-TZVPPall with diffuse s, p and d functions (on H, x2c-TZVPall with a diffuse s). Each electronic state is the lowest found in ωB97X-D3(BJ), and the other methods start from it. Open shells are unrestricted, and so is a singlet where that was found to lower it. The main method is ωB97M-V, whose VV10 term is added after convergence, and B2GP-PLYP is a double hybrid. Each species has the spin that is lowest in ωB97M-V, unless all three other functionals put another lower. PBE0, and r²SCAN more so, tend to spread a hole or an extra electron too widely, which makes such ions too stable. An anion counts only if it holds its electron, in ωB97M-V and at its own structure, since the energy of one that doesn't depends on the basis.", "shared_terms": "Every method's value includes the same spin–orbit shift, from two-component X2C with Boettger's screening, in a split-valence basis, with 30% exact and 70% non-collinear Slater exchange, whose spin part is scaled where a transition metal's spin would otherwise change. In tests that scaling itself lowered a state by up to 0.14 eV (2% of an ionisation energy), and which states had it isn't recorded. The shift can also miss much of a degenerate level's lowering, which matters most in small radicals of heavy metals. Adiabatic values and thresholds are for 0 K, with the same unscaled zero-point energies. Vertical ones have none. An affinity is positive where the anion lies below the neutral.", "neutrals_whose_search_was_refined_in_PBE0-D3(BJ)_in_dft": ["Cu(acac)2", "Cu(acac)", "acac"]}, "checks_against_measurements": ["On 24 measured vertical ionisation energies of transition metals' compounds (d⁰ and d¹⁰ halides and oxides, metallocenes and two carbonyls), ωB97M-V is off by a mean of 0.22 eV (2.3%), which passes the limit of 5% that was set beforehand, as do its trends. It had no case like this one, so this counts as unchecked.", "On 23 measured adiabatic ionisation energies of transition metals' compounds (small oxides, carbonyls, Cp compounds and three monofluorides), ωB97M-V is off by a mean of 0.22 eV (2.9%), which passes the limit of 5% that was set beforehand, as do its trends. It had no case like this one, so this counts as unchecked.", "On 36 measured adiabatic electron affinities of transition metals' compounds (mostly oxides and carbonyls, with only two halides), ωB97M-V is off by a mean of 0.20 eV (9.8%), which passes the limit of 12% that was set beforehand, as do its trends. It had no case like this one, so this counts as unchecked.", "On 14 measured vertical detachment energies (two thirds of them of metal halides' closed-shell anions), ωB97M-V is off by a mean of 0.13 eV (2.7%), but that is too few to judge. It gave no value for 1 more. Its mean signed error is -2.0%, and its largest is 0.22 eV. Its differences between related molecules are 17% off, and 5 of the 5 that are clearly not zero have the right sign. The other methods' mean errors are PBE0-D3(BJ) 11.1% on 14, r²SCAN-D4 15.0% on 14, B2GP-PLYP-D3(BJ) 5.4% on 14, CCSD(T) 1.2% on 14.", "On 16 measured thresholds of dissociative ionisation (of halomethanes, three hydrides and three carbonyls), ωB97M-V is off by a mean of 0.25 eV (2.1%), which passes the limit of 3% that was set beforehand, as do its trends. It had no case like this one, so this counts as unchecked.", "Vertical affinities and the other thresholds have no check of their own."], "check_of_the_search": "120 of these molecules, of up to 25 atoms, were drawn at random and calculated again from other starts, with twice the search. Of 63 main-group ones, 59 kept their ionisation energies and adiabatic affinity within 0.05 eV (about 0.5% of an ionisation energy), and in 1 a value changed by over 0.2 eV or only one search found the ion. Of 57 with a transition metal, 54 kept their ionisation energies and adiabatic affinity within 0.05 eV (about 0.5% of an ionisation energy), and in none a value changed by over 0.2 eV or only one search found the ion.", "check_in_a_second_code": "Psi4 1.11 repeated ωB97M-V's single points for 56 small molecules drawn at random, from its own first guess and with no search for the electronic state. Of 99 adiabatic ionisation energies and affinities, 88 agree within 0.02 eV (about 0.2% of an ionisation energy, or 1% of an affinity), and 9 differ by over 0.1 eV. In 8 of those Psi4's total energies are the higher, as they would be if it stopped in a higher state. The median difference is 0.3 meV. ", "doubts": ["Some of these results are doubtful; see the notes after them."], "ionisation": {"vertical_ionisation_energy": {"eV": {"ωB97M-V": 8.27, "PBE0-D3(BJ)": 7.84, "r²SCAN-D4": 7.52, "B2GP-PLYP-D3(BJ)": 8.35}, "agreement": "They agree on its sign, and span 0.83 eV (10% of ωB97M-V's).", "of_which_eV": {"spin–orbit": 0.0}}, "adiabatic_ionisation_energy": {"eV": {"ωB97M-V": 7.84, "PBE0-D3(BJ)": 7.75, "r²SCAN-D4": 7.58, "B2GP-PLYP-D3(BJ)": 7.93}, "agreement": "They agree on its sign, and span 0.35 eV (4% of ωB97M-V's).", "of_which_eV": {"zero-point": -0.05, "spin–orbit": 0.0}}, "the_ion's_relaxation_from_the_neutral's_structure_in_ωB97M-V_eV": -0.38, "the_orbital_that_is_emptied_in_ωB97M-V": {"percent_on": {"C 2p": 56, "O 2p": 37}, "rms_radius_Å": 2.0, "without_that_electron_it_is_a": "triplet"}}, "attachment": {"vertical_electron_affinity": {"eV": {"ωB97M-V": 0.3, "PBE0-D3(BJ)": 0.26, "r²SCAN-D4": 0.41, "B2GP-PLYP-D3(BJ)": 0.96}, "agreement": "They agree on its sign, and span 0.70 eV (233% of ωB97M-V's).", "of_which_eV": {"spin–orbit": 0.0}}, "adiabatic_electron_affinity": {"eV": {"ωB97M-V": 1.28, "PBE0-D3(BJ)": 1.11, "r²SCAN-D4": 1.0, "B2GP-PLYP-D3(BJ)": 1.77}, "agreement": "They agree on its sign, and span 0.77 eV (60% of ωB97M-V's).", "of_which_eV": {"zero-point": 0.12, "spin–orbit": 0.0}}, "anion's_vertical_detachment_energy": {"eV": {"ωB97M-V": 2.45, "PBE0-D3(BJ)": 2.26, "r²SCAN-D4": 2.14, "B2GP-PLYP-D3(BJ)": 3.02}, "agreement": "They agree on its sign, and span 0.88 eV (36% of ωB97M-V's).", "of_which_eV": {"spin–orbit": -0.05}}, "the_ion's_relaxation_from_the_neutral's_structure_in_ωB97M-V_eV": -0.85, "the_extra_electron's_orbital_in_the_relaxed_anion_in_ωB97M-V": {"percent_on": {"Cu 3d": 76, "O 2p": 17, "C 2p": 4}, "rms_radius_Å": 1.4, "without_that_electron_it_is_a": "doublet"}}, "breaking": {"a_threshold_is": "The least energy that an electron has to bring, for two parts at rest in their lowest forms. An ion can appear later than that, since no barrier or rate of breaking is calculated, and attachment happens only at the molecule's resonances, which aren't calculated either. A negative threshold means that the step gives out energy. To break a bond into neutrals or an ion pair, an electron usually has to excite the molecule first, which can take several eV more than the energy given. Only the breaks that are listed were calculated, and another, such as one within a ligand or the loss of H2 or HX, may need less.", "breaks": [{"parts": [{"species": "Cu(acac)", "name": "(acetylacetonato)copper", "spins": {"Cu(acac)": "singlet", "Cu(acac)⁺": "doublet", "Cu(acac)⁻": "doublet"}, "in_ωB97M-V_eV": {"adiabatic ionisation energy": 7.74, "adiabatic electron affinity": 0.3}}, {"species": "acac", "name": "the neutral radical of the acetylacetonato ligand", "spins": {"acac": "doublet", "acac⁺": "singlet", "acac⁻": "singlet"}, "in_ωB97M-V_eV": {"adiabatic ionisation energy, to acac⁺ (rearranged)": 8.28, "adiabatic electron affinity": 2.71}, "notes": ["acac⁺ has 1 new O–C contact at a bonding distance (1.54 Å).", "In the search's def2-SVP, the lowest form with the neutral's bonds is a triplet 1.3 eV higher, which may not be a minimum."]}], "thresholds": [{"bond dissociation energy at 0 K": "Cu(acac)2 → Cu(acac) + acac", "eV": {"ωB97M-V": 3.02, "PBE0-D3(BJ)": 3.17, "r²SCAN-D4": 3.46, "B2GP-PLYP-D3(BJ)": 2.63}, "agreement": "They agree on its sign, and span 0.83 eV (27% of ωB97M-V's).", "of_which_eV": {"zero-point": -0.13, "spin–orbit": 0.0}}, {"dissociative ionisation": "e⁻ + Cu(acac)2 → Cu(acac)⁺ + acac + 2 e⁻", "eV": {"ωB97M-V": 10.76, "PBE0-D3(BJ)": 10.65, "r²SCAN-D4": 10.72, "B2GP-PLYP-D3(BJ)": 11.03}, "agreement": "They agree on its sign, and span 0.38 eV (4% of ωB97M-V's).", "of_which_eV": {"zero-point": -0.12, "spin–orbit": 0.0}, "dissociation_energy_of_Cu(acac)2⁺_into_these_in_ωB97M-V_eV": 2.92}, {"dissociative ionisation": "e⁻ + Cu(acac)2 → Cu(acac) + acac⁺ (rearranged) + 2 e⁻", "eV": {"ωB97M-V": 11.31, "PBE0-D3(BJ)": 11.54, "r²SCAN-D4": 11.88, "B2GP-PLYP-D3(BJ)": 10.94}, "agreement": "They agree on its sign, and span 0.94 eV (8% of ωB97M-V's).", "of_which_eV": {"zero-point": -0.11, "spin–orbit": 0.0}, "dissociation_energy_of_Cu(acac)2⁺_into_these_in_ωB97M-V_eV": 3.46}, {"dissociative attachment": "e⁻ + Cu(acac)2 → Cu(acac)⁻ + acac", "eV": {"ωB97M-V": 2.73, "PBE0-D3(BJ)": 2.76, "r²SCAN-D4": 2.95, "B2GP-PLYP-D3(BJ)": 2.36}, "agreement": "They agree on its sign, and span 0.59 eV (22% of ωB97M-V's).", "of_which_eV": {"zero-point": -0.18, "spin–orbit": 0.01}, "dissociation_energy_of_Cu(acac)2⁻_into_these_in_ωB97M-V_eV": 4.01}, {"dissociative attachment": "e⁻ + Cu(acac)2 → Cu(acac) + acac⁻", "eV": {"ωB97M-V": 0.31, "PBE0-D3(BJ)": 0.48, "r²SCAN-D4": 0.75, "B2GP-PLYP-D3(BJ)": -0.18}, "agreement": "They disagree on its sign, and span 0.93 eV (300% of ωB97M-V's).", "of_which_eV": {"zero-point": -0.12, "spin–orbit": 0.0}, "dissociation_energy_of_Cu(acac)2⁻_into_these_in_ωB97M-V_eV": 1.59}, {"ion pair": "e⁻ + Cu(acac)2 → Cu(acac)⁺ + acac⁻ + e⁻", "eV": {"ωB97M-V": 8.05, "PBE0-D3(BJ)": 7.96, "r²SCAN-D4": 8.01, "B2GP-PLYP-D3(BJ)": 8.22}, "agreement": "They agree on its sign, and span 0.26 eV (3% of ωB97M-V's).", "of_which_eV": {"zero-point": -0.11, "spin–orbit": 0.0}}]}], "notes": ["In ωB97M-V the lowest dissociative ionisation here is e⁻ + Cu(acac)2 → Cu(acac)⁺ + acac + 2 e⁻, at 10.76 eV. Another is lower in B2GP-PLYP-D3(BJ).", "In ωB97M-V the lowest dissociative attachment here is e⁻ + Cu(acac)2 → Cu(acac) + acac⁻, at 0.31 eV. It's the lowest in the other methods too."]}, "structures": [{"species": "Cu(acac)2", "spin": "doublet", "⟨S²⟩_in_ωB97M-V": 0.75, "in_ωB97X-D3(BJ)": {"parts": [{"part": "Cu", "count": 1, "Hirshfeld_charge_e": 0.65, "Hirshfeld_spin": 0.7}, {"part": "acac", "count": 2, "distances_Å": {"Cu–O": [1.924, 1.924]}, "Hirshfeld_charge_e": -0.32, "Hirshfeld_spin": 0.15}], "angles_degrees": {"O–Cu–O": [87, 93, 180]}, "zero_point_energy_eV": 6.192, "atoms_Å": "Cu 0.000 0.000 0.000; C 3.249 0.787 2.580; C 2.496 0.222 1.399; O 1.264 0.532 1.350; C 3.171 -0.579 0.462; C 2.547 -1.144 -0.663; C 3.353 -1.993 -1.617; O 1.322 -1.004 -0.972; H 4.308 0.495 2.584; H 3.170 1.885 2.560; H 2.768 0.443 3.508; H 4.232 -0.773 0.617; H 4.404 -2.086 -1.314; H 3.296 -1.551 -2.623; H 2.896 -2.993 -1.675; C -3.354 1.990 1.619; C -2.548 1.141 0.665; O -1.322 1.002 0.974; C -3.171 0.578 -0.462; C -2.496 -0.221 -1.400; C -3.248 -0.783 -2.582; O -1.264 -0.530 -1.351; H -3.298 1.546 2.625; H -2.897 2.989 1.679; H -4.405 2.083 1.316; H -4.232 0.773 -0.617; H -4.307 -0.491 -2.587; H -3.169 -1.881 -2.565; H -2.766 -0.436 -3.509"}}, {"species": "Cu(acac)2⁺", "spin": "triplet", "⟨S²⟩_in_ωB97M-V": 2.02, "spins_relaxed": ["singlet", "triplet", "quintet"], "electronic_energies_of_other_low_spins_over_this_one_eV": {"singlet": {"ωB97M-V": 0.02, "PBE0-D3(BJ)": 0.03, "r²SCAN-D4": 0.05, "B2GP-PLYP-D3(BJ)": 0.02, "note": "This is a mixture of spins (⟨S²⟩ is 1.01 in ωB97M-V), so the pure singlet's gap may differ much. It's probably about twice as large."}}, "starts_relaxed": {"by the learned potential": 60, "by DFT": 6}, "in_ωB97X-D3(BJ)": {"parts": [{"part": "Cu", "count": 1, "Hirshfeld_charge_e": 0.68, "Hirshfeld_spin": 0.68}, {"part": "acac", "count": 1, "distances_Å": {"Cu–O": [2.019, 2.02]}, "Hirshfeld_charge_e": 0.45, "Hirshfeld_spin": 1.05}, {"part": "acac", "count": 1, "distances_Å": {"Cu–O": [1.86, 1.86]}, "Hirshfeld_charge_e": -0.13, "Hirshfeld_spin": 0.27}], "angles_degrees": {"O–Cu–O": [87, 88, 97, 175]}, "zero_point_energy_eV": 6.142, "atoms_Å": "Cu 0.000 0.000 0.000; C 2.720 -2.090 2.693; C 2.241 -1.233 1.563; O 1.032 -1.056 1.376; C 3.252 -0.616 0.693; C 2.953 0.251 -0.454; C 4.106 0.797 -1.237; O 1.791 0.526 -0.772; H 3.337 -2.915 2.302; H 3.360 -1.495 3.365; H 1.865 -2.492 3.250; H 4.305 -0.817 0.917; H 4.708 -0.033 -1.640; H 4.763 1.383 -0.574; H 3.741 1.428 -2.057; C -3.856 -0.858 1.262; C -2.751 -0.259 0.439; O -1.566 -0.583 0.816; C -3.044 0.580 -0.645; C -2.074 1.176 -1.463; C -2.480 2.062 -2.607; O -0.806 1.029 -1.323; H -3.770 -1.955 1.234; H -3.731 -0.546 2.310; H -4.849 -0.557 0.906; H -4.091 0.781 -0.865; H -3.569 2.161 -2.690; H -2.076 1.645 -3.543; H -2.028 3.055 -2.469"}}, {"species": "Cu(acac)2⁻", "spin": "singlet", "spins_relaxed": ["singlet", "triplet"], "starts_relaxed": {"by the learned potential": 24, "by DFT": 3}, "in_ωB97X-D3(BJ)": {"parts": [{"part": "Cu", "count": 1, "Hirshfeld_charge_e": 0.34}, {"part": "acac", "count": 2, "distances_Å": {"Cu–O": [2.092, 2.114]}, "Hirshfeld_charge_e": -0.67}], "angles_degrees": {"O–Cu–O": [90, 118, 120, 121]}, "zero_point_energy_eV": 6.067, "atoms_Å": "Cu 0.000 0.000 0.000; C -3.885 1.194 -1.697; C -2.763 0.959 -0.685; O -1.715 0.455 -1.149; C -3.014 1.329 0.662; C -2.112 1.194 1.749; C -2.593 1.664 3.122; O -0.949 0.729 1.716; H -4.148 0.232 -2.165; H -3.511 1.855 -2.495; H -4.786 1.639 -1.249; H -3.994 1.759 0.883; H -1.904 2.439 3.494; H -2.544 0.816 3.824; H -3.618 2.065 3.108; C 4.132 0.766 -1.262; C 2.874 0.011 -0.832; O 1.872 0.725 -0.598; C 2.962 -1.402 -0.740; C 1.915 -2.283 -0.363; C 2.235 -3.778 -0.332; O 0.743 -1.975 -0.048; H 4.403 1.485 -0.473; H 3.905 1.346 -2.171; H 4.989 0.103 -1.459; H 3.927 -1.855 -0.982; H 2.041 -4.162 0.682; H 3.274 -4.005 -0.614; H 1.549 -4.302 -1.018"}}], "notes_on_the_results": {"doubts": ["The singlet of Cu(acac)2⁺ lies too close to its triplet to be sure of its spin.", "In r²SCAN-D4 the adiabatic ionisation energy is above the vertical one, by up to 0.11 eV in electronic energy, which a method's own lowest structures and states couldn't give. These are single points on ωB97X-D3(BJ)'s, so at least one of the two values is poor there."]}, "run_times": ["ωB97X-D3(BJ) relaxations of a neutral species, with its vibrations, and its single points in four functionals and with spin–orbit coupling, and its ions at that structure, its Hartree–Fock orbitals and its dipole in small fields, in PySCF (29 atoms): 6,412 s on 16 vCPUs (AMD EPYC).", "search over the ions' shapes, conformers and spins, with the learned potential OrbMol-v2, 3 runs (14 to 29 atoms): 40 to 416 s each on 4 vCPUs (AMD EPYC).", "ωB97X-D3(BJ) relaxations of a cation, with its vibrations, and its single points in four functionals and with spin–orbit coupling, in PySCF (29 atoms): 5,997 s on 16 vCPUs (Intel Xeon).", "ωB97X-D3(BJ) relaxations of an anion, with its vibrations, and its single points in four functionals and with spin–orbit coupling, in PySCF (29 atoms): 4,406 s on 16 vCPUs (Intel Xeon).", "ωB97X-D3(BJ) relaxations of a neutral species, with its vibrations, and its single points in four functionals and with spin–orbit coupling, and its ions at that structure, its Hartree–Fock orbitals and its dipole in small fields, in PySCF, 2 runs (14 to 15 atoms): 653 to 777 s each on 8 vCPUs (AMD EPYC, Intel Xeon).", "ωB97X-D3(BJ) relaxations of a cation, with its vibrations, and its single points in four functionals and with spin–orbit coupling, in PySCF, 2 runs (14 to 15 atoms): 431 to 1,081 s each on 8 vCPUs (AMD EPYC).", "ωB97X-D3(BJ) relaxations of an anion, with its vibrations, and its single points in four functionals and with spin–orbit coupling, in PySCF, 2 runs (14 to 15 atoms): 517 to 1,000 s each on 8 vCPUs (AMD EPYC, Intel Xeon)."]}